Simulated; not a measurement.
{"formula": "Ta", "space_group": "Im-3m", "property": "the elastic constants, and the bulk, shear and Young's moduli", "method": {"name": "small strains, starting from the crystal as relaxed in PBE+D3", "program": "our DFT code", "run_in": "PBE+D3", "as_run": ["Our DFT code strained the relaxed crystal, in PBE+D3."], "in_general": "The cell is strained slightly along each independent direction, its atoms are relaxed, and the elastic constants are read from the stresses, in the ground state's own method and magnetic order. The moduli are Hill's means for a dense polycrystal at 0 K. They say how a perfect crystal gives at first, and nothing of when it yields or breaks. Our DFT code, VASP or ABINIT gives the forces and stresses, and our own scripts fit the constants to them. Outside our DFT code they also relax the atoms, and they correct VASP's stress for its cutoff."}, "notes": ["Our DFT code strained the relaxed crystal, in PBE+D3."], "values": {"bulk_modulus_in_GPa": 207, "shear_modulus_in_GPa": 71, "Young's_modulus_in_GPa": 192}, "structure": {"cell": {"a": 3.286}, "sites": [["Ta", "2a", 0, 0, 0]], "relaxed_in": "PBE+D3", "starting_structure": "a measured one from the Crystallography Open Database"}, "notes_on_the_results": {"notes": ["Elastic constants in GPa (atoms relaxed under strains of about 2%): C₁₁ = 284, C₁₂ = 168, C₄₄ = 82.2.", "A polycrystal, by Hill's mean: bulk modulus 207 GPa, shear modulus 71.3 GPa, Young's modulus 192 GPa, Poisson's ratio 0.35."]}, "run_times": {"this_calculation": ["Our DFT code, PBE+D3 relaxation in a fixed cell for the elastic constants, 2 runs (1 atom, 29×29×29 k-mesh, 1 step): 6 to 10 s each on 4 vCPUs (AMD EPYC)."]}}